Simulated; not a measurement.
{"material": "amorphous Zr₀.₈Ta₀.₂O₂.₁ on monolayer WS₂", "family": "amorphous insulators on monolayer channels", "design": {"channel": "WS2", "host": "Zr", "guest": "Ta", "share": 0.2, "nitrogen": 0}, "what": "band alignment of amorphous Zr₀.₈Ta₀.₂O₂.₁ and monolayer WS₂, as the mean of 16 stacks", "method": "A stack is periodic, with one perfect trigonal prismatic sheet of 12 formula units between the two faces of a film of the insulator. The film was melted and quenched alone by the learned potential PET-MAD, with every mass set to 25 u, and four hydrogens on each face, which extra anions balance (two H₂O in an oxide). Restraints kept it within 21 Å, the anions apart, and each hydrogen on an anion near its face. That potential, with D3's dispersion, laid the sheet on the film and set the stack's height. Then r²SCAN+rVV10 relaxed its atoms for up to about eight steps at Γ, and r²SCAN at one other k-point lined up the sheet and the film's middle by the potentials at their atoms. The insulator's edges are medians over 6 cells of the glass alone, which PET-MAD quenched and r²SCAN relaxed. They are from PBE0 with 1/ε∞ of exact exchange, in one snapshot of PET-MAD's zero-point and 300 K vibrations. The sheet is cut from the 2H crystal, as r²SCAN+rVV10 relaxes that. Its edges are the free sheet's in HSE06, each moved as spin–orbit coupling moves r²SCAN's. The code is our DFT code, but for the crystal, the spin–orbit shifts and the glass's ε∞, which are VASP's. The optical permittivity is from r²SCAN in VASP.", "check_against_measurements": {"summary": "This method failed its check, against 20 barriers for holes by photoemission on MoS₂ and WS₂ of one or more layers. A change of insulator was 1.31 eV off (root mean square), where 0.5 was allowed and predicting no change gives 1.28. The values were 1.0 eV off, and the worst, one each of TiO₂ and ZnO, 2.5 eV. Three changes of channel on silica were 0.95 eV off, against 0.57. Six conduction edges by internal photoemission were from 0.4 eV too low to 1.4 eV too high. These figures are from before hydrogen was tethered to the anions in the melt. The channel's gap, which the barrier for electrons subtracts, is unchecked, as are the density, the permittivity and the bonds.", "properties": {}}, "caveats": ["The barriers rest on the dipoles of the film's faces, which the potential and the assumed amount of hydrogen set, and the standard errors leave that out. The potential feels no long-range field, and nothing keeps a film unpolarised. So a stack's barriers are for the film's middle, between faces whose own can differ by 2 eV. An insulator that is grown on a sheet may meet it quite differently, and its screening of the sheet's gap isn't included.", "A stack has a gap if r²SCAN gives it over 0.3 eV at its one k-point. The others are averaged in, and the mean is unsound if they are the majority.", "By our own rule, a cell is partly crystallised if its cations' strongest Bragg peak is over half a perfect crystal's. Glassy ones have 0.15 to 0.4 of it, and some lie between.", "The hybrid's gaps of these glasses can miss those of real films by about 2 eV either way. Silica's is 9.9 eV against a measured 8.9 (Afanas'ev and Stesmans, 2000).", "The quick quench leaves defects in some films, such as molecules of water, or silicon with under four anions."], "against_photoemission": "This very pair wasn't compared. In the check's ZrO₂ on monolayer WS₂, the barrier for holes is 0.57 eV below one group's measured value. This design may miss by another amount.", "percent_of_stacks_with_a_gap": 100.0, "channel_gap_ev": 2.09, "values": {"electron_barrier_ev": 1.223, "hole_barrier_ev": 2.236, "insulator_gap_ev": 5.549, "density_g_cm3": 5.717, "optical_permittivity": 4.377}, "standard_errors_of_sampling": {"electron_barrier_ev": 0.115, "hole_barrier_ev": 0.097, "insulator_gap_ev": 0.116, "density_g_cm3": 0.046, "optical_permittivity": 0.037}, "standard_deviation_between_stacks_ev": 0.323, "with_the_glass_edges_from": {"r2scan": {"electron_barrier_ev": 0.634, "hole_barrier_ev": 1.436}, "hse06": {"electron_barrier_ev": 0.998, "hole_barrier_ev": 2.14}, "dielectric_dependent_pbe0_at_rest": {"electron_barrier_ev": 1.311, "hole_barrier_ev": 2.432}}, "partly_crystallised_but_counted_with_the_rest": {"stacks": "1 of 16", "cells_of_the_glass": "0 of 6"}, "estimate_for_four_sheets": {"how": "No such stack was calculated. Four free sheets' edges are placed by the potentials at their outermost sheet's atoms, in the monolayer's line-up. They are from a 6×6 k-mesh, which can widen the gap by about 0.1 eV.", "electron_barrier_ev": 1.258, "hole_barrier_ev": 2.617, "channel_gap_ev": 1.674}, "definitions": "The barrier for holes is the channel's valence edge less the insulator's, and that for electrons is the insulator's conduction edge less the channel's. By our own rule, the glass's valence edge passes over one filled level for every 20 anions, which in oxides usually puts it 0.2 to 0.7 eV under the highest, and with nitrogen can put it further. Its conduction edge passes over up to as many empty levels that are spread over fewer than ten atoms.", "run_times": ["r²SCAN and HSE06 on the channel in our DFT code, 2 runs (3 to 12 atoms): 22 to 28 s each on 16 vCPUs (AMD EPYC, Intel Xeon).", "melt, quench and vibrations of the glass with PET-MAD, 6 runs (93 atoms): 1,764 to 1,951 s each on 4 vCPUs (AMD EPYC).", "r²SCAN relaxation of the glass in our DFT code, 6 runs (93 atoms): 109 to 373 s each on 16 vCPUs (AMD EPYC, Intel Xeon).", "levels of the glass in our DFT code, once with HSE06 and twice with dielectric-dependent PBE0, 6 runs (93 atoms): 173 to 375 s each on 16 vCPUs (AMD EPYC).", "melt and quench of the film with PET-MAD, 16 runs (136 atoms): 1,076 to 2,406 s each on 4 vCPUs (AMD EPYC, Intel Xeon).", "relaxation of the sheet on the film with PET-MAD and D3, 16 runs (172 atoms): 397 to 988 s each on 4 vCPUs (AMD EPYC).", "r²SCAN+rVV10 relaxation of the stack in our DFT code, 16 runs (172 atoms): 67 to 182 s each on 16 vCPUs (AMD EPYC, Intel Xeon)."]}